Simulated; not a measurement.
{"formula": "Li4UO5", "space_group": "I4/m", "property": "Seebeck coefficient against doping and temperature", "of": {"carriers": "electrons"}, "method": {"name": "Boltzmann equation at a constant relaxation time, on HSE06's bands with spin–orbit coupling, as our own script fitted them to its levels and r²SCAN's", "program": "The DFT code and BoltzTraP2 26.3.1", "known_error": "In our only tests with gaps over 1 eV in r²SCAN, on three oxides and TiCoSb, whose gaps reach 2.2 eV, it fell short of all 14 measured coefficients, typically by a third."}, "notes": ["BoltzTraP2 interpolated the bands from 146 k-points that symmetry leaves distinct, and misses further points near the edges by about 1 meV.", "Each mass is that of one parabolic band with as many electrons and the same conductivity or Seebeck coefficient.", "While one sign of carrier conducts, the coefficient depends on how the relaxation time changes with energy, and not on its length. The second set of values has scattering in proportion to the density of states, which in doped crystals missed measurements by more, nearly always falling short, and sometimes had the wrong sign.", "Doping only moves the Fermi level in the static crystal's bands, which is crude at 10²¹ per cm³. Phonon drag and polarons are left out, and whether the crystal can be so doped or so heated isn't calculated.", "The remaining notes are on the crystal's structure and ground state.", "Where empty 5f levels set the gap, that in r²SCAN can be far narrower than a hybrid functional's, and we haven't tested it against measurement.", "With spin–orbit coupling a gap in r²SCAN is usually too narrow, so it needn't be nearer the real one than the gap without."], "caution": "Some of these results are doubtful; see the notes after them.", "values": {"net_doping_per_cm3": [1e+18, 1e+19, 1e+20, 1e+21], "seebeck_coefficient_microvolt_per_K": {"300 K": [-834, -635, -437, -235], "600 K": [-858, -660, -461, -260], "900 K": [-900, -702, -503, -306]}, "seebeck_coefficient_with_scattering_by_density_of_states_microvolt_per_K": {"300 K": [-846, -648, -449, -248], "600 K": [-891, -695, -497, -299], "900 K": [-1009, -812, -614, -420]}, "seebeck_coefficient_by_axis_microvolt_per_K": {"a": {"300 K": [-789, -591, -392, -189], "600 K": [-829, -631, -432, -232], "900 K": [-858, -660, -462, -262]}, "c": {"300 K": [-838, -640, -441, -239], "600 K": [-860, -662, -463, -262], "900 K": [-902, -704, -506, -308]}}, "conductivity_over_relaxation_time_1e18_per_ohm_m_s": {"300 K": [0.0015, 0.015, 0.15, 1.5], "600 K": [0.001, 0.01, 0.1, 0.98], "900 K": [0.00082, 0.0082, 0.082, 0.79]}, "conductivity_over_relaxation_time_by_axis_1e18_per_ohm_m_s": {"a": {"300 K": [0.0002, 0.002, 0.02, 0.18], "600 K": [0.0001, 0.001, 0.01, 0.096], "900 K": [7.2e-05, 0.00072, 0.0071, 0.068]}, "c": {"300 K": [0.0041, 0.041, 0.41, 4.0], "600 K": [0.0028, 0.028, 0.28, 2.7], "900 K": [0.0023, 0.023, 0.23, 2.2]}}, "fermi_level_above_the_conduction_band_bottom_eV": {"300 K": [-0.21, -0.15, -0.09, -0.03], "600 K": [-0.46, -0.34, -0.22, -0.09], "900 K": [-0.71, -0.53, -0.35, -0.17]}, "conductivity_mass_in_electron_masses": {"300 K": [19, 19, 19, 19], "600 K": [28, 28, 28, 29], "900 K": [34, 34, 35, 36]}, "seebeck_mass_in_electron_masses": {"300 K": [14, 14, 14, 13], "600 K": [8.4, 8.4, 8.4, 7.9], "900 K": [7.7, 7.8, 7.8, 7.6]}, "highest_power_factor_over_relaxation_time_1e10_W_per_m_K2_s": {"300 K": 8.0, "600 K": 6.6, "900 K": 7.4}, "doping_at_that_power_factor_per_cm3": {"300 K": 1e+21, "600 K": 1e+21, "900 K": 1e+21}, "seebeck_coefficient_at_that_power_factor_microvolt_per_K": {"300 K": -235, "600 K": -260, "900 K": -306}, "gap_of_these_bands_eV": 3.62}, "structure": {"cell": {"a": 6.689, "c": 4.44}, "sites": [["Li", "8h", 0.1854, 0.4191, 0], ["U", "2a", 0, 0, 0], ["O", "2b", 0, 0, 0.5], ["O", "8h", 0.0868, 0.7112, 0]], "relaxed_in": "r²SCAN", "starting_structure": "a calculated one from the Materials Project"}, "ground_state": {"method": "r²SCAN", "program": "dft", "energy_above_hull_meV_per_atom": 0, "magnetic_order": "none"}, "notes_on_the_results": {"notes": ["The electrons are so heavy that they may hop rather than move in bands, which the calculation assumes.", "The bands are r²SCAN's, corrected by a fit to HSE06's own levels at 57 k-points. Near the edges the fit misses a point that is left out of it by about 2 meV, on average.", "The bands have a gap of 3.62 eV, against a gap of 1.94 eV in r²SCAN with spin–orbit coupling. HSE06 places f bands only roughly, so these results would be unreliable if the narrow f bands of U lay near a band edge, which this calculation doesn't tell.", "Within 0.3 eV of their bottom, the conduction bands have minima at the zone-boundary point k = (0.5, 0, 0.5) (one valley) and at the zone-boundary point k = (0.5, 0.5, 0.5) (one valley, 0.24 eV higher). Here k is in the reciprocal axes of the conventional cell. Valleys with a barrier of under 15 meV between them count as one.", "The electrons are so heavy that their band is probably the f band of U, so these values are unreliable.", "The values without an axis are for grains of all orientations side by side. It can conduct under 5% as well in the plane of a and b as it does at best, so the coefficient there is of little use.", "The highest power factor is sought among the dopings of 10¹⁷ to 10²¹ per cm³ that give the coefficient the carriers' own sign, and leave the Fermi level within 0.5 eV of the gap. At 300, 600 and 900 K it is still rising at one of those limits.", "The remaining notes are on the crystal's structure and ground state.", "Learned potentials relaxed some other structures of this formula and put them higher, and DFT didn't calculate them, so one may still be lower."]}, "run_times": {"this_property": ["r²SCAN+SOC single point with band energies, 3 runs (10 atoms, 96 k-points): from 6 s (bands at 61 k-points) to 10 s (bands at 70 k-points) on 16 vCPUs (AMD EPYC), summing to 23 s.", "r²SCAN+SOC single point with band energies, 2 runs (10 atoms, 96 k-points): 10 s (bands at 3 k-points) and 13 s (bands at 9 k-points) on 4 vCPUs (AMD EPYC).", "Gaussian-process model of a hybrid's correction to the bands, 3 runs: 2 s each on 4 vCPUs (Intel Xeon), summing to 6 s.", "HSE06+SOC single point with band energies, 2 runs (10 atoms, 45 k-points, light settings): 4.1 min (bands at 20 k-points) and 5.5 min (bands at 28 k-points) on 16 vCPUs (AMD EPYC).", "BoltzTraP2, band interpolation and Boltzmann transport (10 atoms, 8 bands, 146 irreducible k-points): 7 s on 4 vCPUs (Intel Xeon).", "BoltzTraP2, band interpolation and search for valleys (10 atoms, 8 bands, 146 irreducible k-points): 3 s on 4 vCPUs (Intel Xeon).", "Together these used 2.7 vCPU-hours."]}}